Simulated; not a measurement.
{"property": "capture of carriers at a defect's level", "host": "silicon", "formula": "Si", "space_group": "Fd-3m", "defect": "As on a site of Si next to Se on a site of Si", "symbol": "As_Si–Se_Si", "level": "(+1/0)", "series": ["Capture at the levels of As_Si–Se_Si in silicon", "Capture at the (+1/0) level of As_Si in silicon, alone and with a neighbouring defect", "Capture at the (+1/0) level of Se_Si in silicon, alone and with a neighbouring defect"], "method": "Every value is calculated by DFT, and not measured, in our plane-wave PAW DFT code. Each is under its method's name: the screened hybrid HSE06; DD-r²SCAN, which is r²SCAN with a share of 1/ε∞ = 0.089 of unscreened exact exchange; the middle-range hybrid HISS; or plain r²SCAN, whose gap is too narrow. The cell has 216 sites, on r²SCAN's lattice, with a shifted 2×2×2 k-mesh and smooth cutoffs centred on 300 eV (HSE06 and HISS) and 450 eV (DD-r²SCAN and r²SCAN). Each charge's start came from a search of many sites, shapes and spins in r²SCAN and HSE06, on an earlier build. HSE06 relaxed those starts. To find two states that a downhill path joins, one charge's structure is then given the other charge and relaxed. Each method relaxed both states at those spins, and followed each along the line through the minima, with closed shells kept unpolarised. Lower electronic states were searched for at both minima's structures, and not at the other points. The points take a looser SCF tolerance than the default, which moved a test's energy by under 0.2 meV. Where the carrier leaves its orbital on the defect, the difference of the two curves is extended as a straight line. Levels have Kumagai and Oba's correction (Phys. Rev. B 89, 195205), and count from that method's own band edges. Cross-sections follow Alkauskas, Yan and Van de Walle (Phys. Rev. B 90, 075202), on each method's anharmonic curves. All take HSE06's electron–phonon coupling with the bands within 26 meV of the edge, uncorrected for the cell's charge, and a point charge's Sommerfeld factor at HSE06's harmonic mean mass. That analysis is by our own code. There is no spin–orbit coupling, dispersion term, vibrational entropy or narrowing of the gap by vibrations.", "lab_check": {"result": "This kind missed most of the marks that were set before it was compared with measurements. Only its levels passed. The figures are HSE06's, mostly for Si, Ge and GaN, and no gate oxide or silicon nitride was checked.", "levels": "Passed in HSE06 and DD-r²SCAN, and missed in the other two. 55 of 57 were found, and missed by 0.13 eV on average (10% of the gap), and by up to 0.67. DD-r²SCAN's missed by 0.13, HISS's by 0.18 and r²SCAN's by 0.28. Differences within a host missed by 0.14 eV, which is 90% of their mean size, though those over 0.2 eV had the right sign in 93% of pairs. The only three in oxides (Ga₂O₃ and ZnO) were all about 0.4 eV too shallow (34 to 71% of their depth). HSE06's gaps of GaN and AlN are 8% too narrow, and the other hybrids' 5 to 16% too wide. Oxides' gaps may be further off.", "relaxation_energies": "Missed. 20 were too large by 0.17 eV on average (53% of the measured mean), as an offset and not a factor, and the other hybrids' were larger still. In GaN about 0.07 eV of that comes from how the measured ones are defined. Changes within a host were good to 28%, and those over 0.1 eV had the right sign in 96% of pairs. Ten phonon energies were 37% too low, largely as they leave out the ions beyond the cell.", "light": "Missed. All 16 energies were too low, by 0.45 eV on average (17%; DD-r²SCAN's missed by 12% and HISS's by 11%) and by up to 1.3 in ZnO, though changes over 0.2 eV within a host all had the right sign. Ten widths in GaN were within 11% on average, but their order was unreliable.", "cross_sections": "Missed badly. 30 of 44 got a value. The 16 that release under three times their relaxation energy were off by a median factor of 10, and by up to 10⁵. The other 14 were off by a median factor of about 6,000, and by up to 10¹⁰ or more, nearly all too low, as were all 7 at attractive centres.", "barriers": "Missed. The cross-sections' own had a value for only 11, which missed by 0.02 eV on average, or as much as their size. Of the 16 classical barriers on the curves, 8 were under 0.1 eV, and the rest were 0.12 to 2.3 eV. So a high barrier or a small cross-section here doesn't show that the real capture is slow."}, "known_error": "A random sample, of 69 levels of 25 defects, was repeated in HSE06 in a cell about twice as large, at one k-point. In gaps over 2 eV the levels moved by 0.3% of the gap on average, the relaxation energies by 1.5% of their mean and the barriers by 5% of theirs. In narrower gaps those were 1.3%, 7% and 27%, the last mostly in a few cases. Cross-sections typically moved under twofold, but at worst by over 10⁵ (in Ge). By the later, fuller set of those repeats, about one in nine distances between the minima, and one in seven Huang–Rhys factors, moved by 10% or more. Searching 26 crossings in all coordinates changed their barriers by about 20% of their mean, and lowered 5 by over 0.1 eV. In a small cell, VASP's HSE06 repeated 172 sums of the two relaxation energies to 0.3% of their mean in the wider gaps, and to 0.5% in the narrower. In one more it ended in another electronic state, and was 55% higher. A barrier that rests on an extended curve is rough. Searching 61 defects again, with three times the random moves, found a lower state at 7 of their 183 stable charges (4%).", "definitions": "Q is the mass-weighted distance along the straight line from the higher charge's minimum (x = 0) to the lower's (x = 1). A charge's relaxation energy is its energy at the other's structure above its own minimum. Its phonon energy is from the cell's curvature along Q about that minimum, and its Huang–Rhys factor counts the phonons in its relaxation. A barrier on the curves is the least classical energy at which the two states meet, with the carrier at its band's edge. Tunnelling or a crossing off the line can make a real activation energy far lower, and a repulsive centre's field adds to it. Marcus's is (released − λ)²/4λ, for the mean relaxation energy λ, where the two are within twofold. A capture is inverted if it releases more than the final charge's relaxation energy. Light's energies are vertical ones, between the level and that band's edge. They're given where they lie in the gap and both charges keep the carrier on the defect, and don't show that it glows. A width is at half height, for a Gaussian. It takes one vibration along the line for all those in the cell, and so is narrower than they would give wherever soft and stiff ones both take part. A cross-section is for direct capture by many phonons alone, into one final structure, and is the coefficient over √(3kT/m), with the density-of-states mass. It leaves out capture through excited or hydrogen-like states, other vibrations, Auger capture and light, so a real one can be far larger. The carrier is taken to be in its band, though many oxides trap holes by themselves. A host's atom between the sites, with an empty site beside it, has sometimes just swung aside by about 1 Å, with its bonds whole. A small v is a vacancy.", "notes_with_values_in_HSE06_unless_they_name_another_method": ["Some of these results are doubtful; see the notes after them."], "band_gap_eV": {"HSE06": 1.14, "DD-r²SCAN": 1.15, "HISS": 1.42, "r²SCAN": 0.77}, "level_above_valence_band_eV": {"HSE06": 1.0, "DD-r²SCAN": 0.93, "HISS": 1.29, "r²SCAN": 0.65}, "distance_between_the_minima_u½Å": {"HSE06": 0.84, "DD-r²SCAN": 0.56, "HISS": 0.72, "r²SCAN": 0.62}, "longest_move_of_an_atom_Å": {"HSE06": 0.08, "DD-r²SCAN": 0.03, "HISS": 0.04, "r²SCAN": 0.05}, "states": [{"charge": 1, "net_spin_μB": 0, "structure_in_HSE06": "One As lies on a 4-fold site of Si, with 3 Si at 2.38 Å. One Se lies 0.89 Å from a 4-fold site of Si, with 3 Si at 2.38 Å. Those two atoms are 3.23 Å apart.", "relaxation_energy_eV": {"HSE06": 0.03, "DD-r²SCAN": 0.04, "HISS": 0.03, "r²SCAN": 0.03}, "phonon_energy_meV": {"HSE06": 20, "DD-r²SCAN": 32, "HISS": 24, "r²SCAN": 25}, "Huang_Rhys_factor": {"HSE06": 1.7, "DD-r²SCAN": 1.2, "HISS": 1.5, "r²SCAN": 1.1}}, {"charge": 0, "net_spin_μB": 1, "structure_in_HSE06": "One As lies on a 4-fold site of Si, with 3 Si at 2.37 Å. One Se lies 0.81 Å from a 4-fold site of Si, with 3 Si at 2.41 Å. Those two atoms are 3.17 Å apart.", "relaxation_energy_eV": {"HSE06": 0.03, "DD-r²SCAN": 0.03, "HISS": 0.03, "r²SCAN": 0.03}, "phonon_energy_meV": {"HSE06": 20, "DD-r²SCAN": 30, "HISS": 23, "r²SCAN": 25}, "Huang_Rhys_factor": {"HSE06": 1.7, "DD-r²SCAN": 1.1, "HISS": 1.4, "r²SCAN": 1.1}}], "electron_capture": {"reaction": "As_Si–Se_Si(+1) + e⁻ → As_Si–Se_Si(0)", "centre": "attractive", "energy_released_eV": {"HSE06": 0.14, "DD-r²SCAN": 0.22, "HISS": 0.13, "r²SCAN": 0.12}, "barrier_rests_on_an_extended_curve_in": "HSE06, DD-r²SCAN, HISS and r²SCAN", "barrier_on_the_curves_eV": {"HSE06": 0.08, "DD-r²SCAN": 0.27, "HISS": 0.08, "r²SCAN": 0.09}, "Marcus's_barrier_eV": {"HSE06": 0.08, "DD-r²SCAN": 0.23, "HISS": 0.06, "r²SCAN": 0.08}, "emitted_light_eV": {"HSE06": 0.1, "DD-r²SCAN": 0.18, "HISS": 0.09, "r²SCAN": 0.09}, "its_width_at_0_K_eV": {"HSE06": 0.06, "DD-r²SCAN": 0.07, "HISS": 0.06, "r²SCAN": 0.06}, "absorbed_light_that_frees_the_carrier_eV": {"HSE06": 0.17, "DD-r²SCAN": 0.25, "HISS": 0.16, "r²SCAN": 0.15}, "doubts_on_the_cross_section": "In HSE06 the capture releases over three times its relaxation energy, where one vibration gives far too little, and other routes usually take over.", "direct_multiphonon_cross_section_at_300_K_cm²": {"HSE06": 1.7e-14, "DD-r²SCAN": 8.1e-16, "HISS": 1.5e-14, "r²SCAN": 1.3e-14}, "its_range_among_the_hybrids_in_decades": 1.3, "in_HSE06": {"coupling_eV_per_u½Å": 0.034, "coupling_taken_at": "As_Si–Se_Si(+1)", "Sommerfeld_factor_at_300_K": 7.4, "coefficient_at_300_K_cm³_per_s": 3.4e-07, "cross_section_cm²": {"150 K": 1.2e-14, "450 K": 1.9e-14}, "its_activation_energy_near_300_K_eV": 0.01}}, "hole_capture": {"reaction": "As_Si–Se_Si(0) + h⁺ → As_Si–Se_Si(+1)", "centre": "neutral", "energy_released_eV": {"HSE06": 1.0, "DD-r²SCAN": 0.93, "HISS": 1.29, "r²SCAN": 0.65}, "barrier_rests_on_an_extended_curve_in": "HSE06, DD-r²SCAN and r²SCAN", "barrier_on_the_curves_eV": {"HSE06": "over 2.5", "DD-r²SCAN": "over 2.5", "HISS": "over 2.5", "r²SCAN": "over 2.5"}, "Marcus's_barrier_eV": {"HSE06": "over 2.5", "DD-r²SCAN": "over 2.5", "HISS": "over 2.5", "r²SCAN": "over 2.5"}, "emitted_light_eV": {"HSE06": 0.97, "DD-r²SCAN": 0.9, "HISS": 1.26, "r²SCAN": 0.62}, "its_width_at_0_K_eV": {"HSE06": 0.06, "DD-r²SCAN": 0.08, "HISS": 0.07, "r²SCAN": 0.06}, "absorbed_light_that_frees_the_carrier_eV": {"HSE06": 1.04, "DD-r²SCAN": 0.97, "HISS": 1.32, "r²SCAN": 0.68}, "doubts_on_the_cross_section": "In HSE06 the capture releases over three times its relaxation energy, where one vibration gives far too little, and other routes usually take over.", "direct_multiphonon_cross_section_at_300_K_cm²": {"HSE06": "under 1e-24", "DD-r²SCAN": "under 1e-24", "HISS": "under 1e-24", "r²SCAN": "under 1e-24"}, "in_HSE06": {"coupling_eV_per_u½Å": 0.0038, "coupling_taken_at": "As_Si–Se_Si(+1)", "Sommerfeld_factor_at_300_K": 1.0}}, "agreement_between_methods": {"the_level_lies": {"in the gap's upper half": "HSE06, DD-r²SCAN, HISS and r²SCAN"}, "the_lower_barrier_on_the_curves_is": {"the electron's": "HSE06, DD-r²SCAN, HISS and r²SCAN"}, "the_electron's_capture_is": {"inverted": "HSE06, DD-r²SCAN, HISS and r²SCAN"}, "the_hole's_capture_is": {"inverted": "HSE06, DD-r²SCAN, HISS and r²SCAN"}, "range_of_λ_among_the_hybrids_as_percent_of_its_mean": 7}, "atoms_in_HSE06": {"orbital_that_takes_the_carrier": "By Löwdin's projections at x = 0.5 and one k-point, which can make like atoms differ, it has 12% on Si4 (mostly p), 12% on Si5 (mostly p), 10% on Si6 (mostly p) and 7% on Se1 (mostly s), and 22% on the half of the atoms that is furthest from the defect.", "bonds_and_near_distances_that_change_most_Å_from_+1_to_0": ["Si4–Se1 2.385 → 2.414", "Si6–Se1 2.385 → 2.413", "Si5–Se1 2.385 → 2.413", "Si4–Si8 2.353 → 2.338", "Si6–Si9 2.353 → 2.338", "Si4–Si7 2.353 → 2.338"], "columns": "atom | place at x = 0, in Å from the defect's middle | move to x = 1, in Å | moments at x = 0 and 1, in μB", "nearest_atoms": ["As1 | -0.93 0.93 0.93 | -0.01 0.01 0.01 | 0.00 0.01", "Se1 | 0.93 -0.93 -0.93 | -0.04 0.05 0.05 | 0.00 0.05", "Si1 | 0.35 2.35 2.35 | 0.01 0.00 0.00 | 0.00 0.00", "Si2 | -2.35 -0.35 2.35 | 0.00 -0.01 0.00 | 0.00 0.00", "Si3 | -2.35 2.35 -0.35 | 0.00 0.00 -0.01 | 0.00 0.00", "Si4 | 1.92 1.00 -1.92 | 0.01 0.02 -0.01 | 0.00 0.10", "Si5 | -1.00 -1.92 -1.92 | -0.02 -0.01 -0.01 | 0.00 0.10", "Si6 | 1.92 -1.92 1.00 | 0.01 -0.01 0.02 | 0.00 0.10", "Si7 | 3.13 2.31 -0.38 | 0.00 0.00 -0.01 | 0.00 0.02", "Si8 | 0.38 2.31 -3.13 | 0.01 0.00 0.00 | 0.00 0.02", "Si9 | 0.38 -3.14 2.31 | 0.01 0.00 0.00 | 0.00 0.02"]}, "curves_in_HSE06": {"columns": "x | Q in u½Å | the cell's energy in eV above its own minimum, of As_Si–Se_Si(+1) | of As_Si–Se_Si(0). Brackets mark a point that the curve leaves out, as one charge's electrons are changing their state there or before it, and a dash one that wasn't obtained.", "points": ["-8.91 | -7.48 | 2.594 | –", "-6.47 | -5.44 | 1.393 | –", "-4.19 | -3.52 | 0.593 | (0.794)", "-2.00 | -1.68 | 0.138 | (0.282)", "0.00 | 0.00 | 0.000 | 0.034", "0.25 | 0.21 | 0.002 | 0.019", "0.50 | 0.42 | 0.009 | 0.009", "0.75 | 0.63 | 0.020 | 0.002", "1.00 | 0.84 | 0.035 | 0.000", "3.01 | 2.53 | 0.320 | 0.148", "5.02 | 4.21 | (0.874) | 0.605", "7.09 | 5.95 | (1.648) | 1.374", "9.54 | 8.01 | – | 2.564"]}, "host_crystal": {"primitive_cell_Å": ["0.0000 2.7221 -2.7221", "-2.7221 -2.7221 0.0000", "0.0000 2.7221 2.7221"], "supercell_matrix": [[-3, -6, -3], [-3, 0, 3], [-3, 0, -3]], "nearest_image_Å": 16.3, "means_over_directions_in_HSE06": {"optical_permittivity": 11.22, "static_permittivity": 11.2}, "masses_of_one_band_and_valley_in_HSE06": {"electron": {"density_of_states": 0.32, "harmonic_mean": 0.26}, "hole": {"density_of_states": 0.57, "harmonic_mean": 0.22}}}, "notes_on_the_results": {"notes_with_values_in_HSE06_unless_they_name_another_method": ["In r²SCAN the carrier's orbital reaches across much of the cell, so its values may depend on the cell's size."]}, "run_times": ["HSE06 relaxation and search for lower electronic states in our DFT code, 3 runs (216 atoms): 30 to 39 s each on one H100.", "HSE06 in our DFT code: both charges' relaxations, the points of both curves, and the searches for lower electronic states (216 atoms): 283 s on one H100.", "HSE06 relaxation of the perfect supercell, and band edges in the primitive cell, in our DFT code (216 atoms): 23 s on one H200.", "HSE06 electron–phonon couplings with the band edges in our DFT code (216 atoms): 251 s on one H100.", "DD-r²SCAN in our DFT code: both charges' relaxations, the points of both curves, and the searches for lower electronic states (216 atoms): 661 s on one H100.", "DD-r²SCAN relaxation of the perfect supercell, and band edges in the primitive cell, in our DFT code (216 atoms): 22 s on one H200.", "HISS in our DFT code: both charges' relaxations, the points of both curves, and the searches for lower electronic states (216 atoms): 318 s on one H100.", "HISS relaxation of the perfect supercell, and band edges in the primitive cell, in our DFT code (216 atoms): 29 s on one H100.", "r²SCAN in our DFT code: both charges' relaxations, the points of both curves, and the searches for lower electronic states (216 atoms): 2,874 s on 32 vCPUs (Intel Xeon).", "r²SCAN relaxation of the perfect supercell, and band edges in the primitive cell, in our DFT code (216 atoms): 46 s on 32 vCPUs (AMD EPYC)."]}